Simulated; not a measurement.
{"material": "amorphous SiO₂/largely crystalline HfO₂ with an oxide layer of 50% Dy and 50% La, at 3.6×10¹⁴ cations/cm²", "family": "thinner and thicker dipole layers between amorphous silica and largely crystalline hafnia", "design": {"dopant": "La", "codopant": "Dy", "share": 50, "cations": 4}, "added_cations_1e14_per_cm2": {"Dy": 1.81, "La": 1.81}, "method": "Learned potentials made this structure. NEP89 quenched the two films, and PET-MAD relaxed them, and then, with every mass set to 25 u, melted the middle of the stack at 5000 K, held it at 3200 K for 4.5 ps, cooled it to 1400 K in 9 ps and then to 100 K, and relaxed it. r²SCAN in our DFT code at 500 eV (PAW, Γ point, dipole correction) then relaxed it for up to 12 steps, towards 0.12 eV/Å. Atoms tagged 0 stayed where the potentials put them, and those tagged 2 moved as one body. The undoped stacks' and crystalline oxides' values were calculated beforehand in our DFT code, with the same PAW files. A threshold shift is the vacuum step of a blank, which is the same stack with a layer of HfO₂, less this stack's. The learned potential is poor for open 4f shells, so it melted Y in place of Dy, and only the DFT relaxation tells the two apart. There Dy is trivalent, with its 4f electrons held in the core, so their levels are left out of the gap. The blank's layer has as many cations as this one. What HSE06 adds to the blank is taken from a blank with eight. No cell was tested for whether bonds still join the silica to the hafnia.", "check_against_measurements": "At this dose the method failed its check. With La, Al and Y, mean shifts from the blank were 0.165 V off, where predicting no shift gives 0.166, though the three came out in the measured order. From the stack with no layer, which wasn't the check's zero, they were 0.05 V off. The measured values were interpolated or scaled from other doses, and the other elements and quantities are unchecked at this one. Measured with Dy alone, in other stacks: about −0.25 V from a 1 nm cap, of which an unknown share reached the interface (Van Elshocht et al., Journal of Vacuum Science and Technology B 27, 209, 2009). Measured with La alone, in other stacks: −55 mV for each 10¹⁴/cm² (Suarez-Segovia et al., IEEE Electron Device Letters), and −0.35 V from a cap of unknown dose (Sato et al., VLSI Symposium 2008).", "limits": "There is no silicon channel, gate metal or fixed charge, and the layer was put at the interface by hand. The potentials have no explicit long-range electrostatics. PET-MAD's energies favour large dipoles more than r²SCAN's do, so it probably exaggerates differences between layers. The slab's free faces can set its gap. The melt's height is fixed by an assumed volume for each oxide, which the added thickness mostly repeats.", "note": "This is one small glass. Its step scatters from glass to glass by 0.6 to 1.2 V, depending on the layer, so only the mean of many is a prediction. A state's shares are as our DFT code divides it among the atoms, and another division would give other shares.", "caution": "Some of these results are doubtful; see the notes after them.", "zero_of_the_shifts": "The blank only adds HfO₂ to HfO₂, which should shift nothing, yet its vacuum step lies 0.21 ± 0.05 V from that of the stack with no layer, for an unknown cause. So the zero of these shifts is unsure by about that much, and those from the blank were mostly more negative than the measured ones.", "threshold_shift_of_all_cells_V": {"mean": -0.312, "standard_error": 0.072, "cells": 128, "mean_from_the_stack_with_no_layer": -0.099}, "r2SCAN": {"vacuum_step_hafnia_less_silica_eV": -0.055, "slab_gap_eV": 3.834, "highest_filled_state_shares": {"O": 0.94, "Si": 0.0, "Hf": 0.03, "La": 0.01, "Dy": 0.01}, "lowest_empty_state_shares": {"O": 0.6, "Si": 0.08, "Hf": 0.19, "La": 0.11, "Dy": 0.02}, "threshold_shift_V": -1.117, "largest_force_left_eV_per_angstrom": 0.063, "dopants": {"Dy": {"effective_coordination_number": 5.27, "oxygen_bond_angstrom": 2.264, "share_of_its_oxygens_on_Si": 0.18, "share_of_its_oxygens_on_Hf": 0.91}, "La": {"effective_coordination_number": 5.46, "oxygen_bond_angstrom": 2.448, "share_of_its_oxygens_on_Si": 0.08, "share_of_its_oxygens_on_Hf": 0.92}}, "Si_O_Si_bridges": 45, "oxygens_on_one_Si": 6, "O_O_bonds": 0}, "structure_from_the_learned_potentials": {"cell_angstrom": [10.5, 10.5, 28.0], "elements": "O Si O Si O O O Si O O Si Si O O Si Si O Si O Si O O O O O O Si O O Si Si O Si O O O O O O O O O Si O Si Si Si Si O O O O O O O O Si Si O O O O Si Si O O Si O O O O Si O O Hf O Hf O O O O O O O Hf Hf O Hf O O O O O O O O O O O Hf O Hf O O O Hf Hf O Hf O Hf O O O O Hf O O O O O Hf Hf Hf O Hf O Hf O O O O O Hf Hf O Hf Hf Hf O Hf O Hf O La Dy La O O Dy O O O O", "tags": "1001101011100111000101100011100111001000000110010111100010001011001111101211211111111112221221112222222121112221222121212221111122212112222111221111111111", "positions_angstrom": [[5.871, 1.26, 12.253], [8.084, 5.656, 6.556], [2.458, 1.23, 7.752], [0.813, 1.684, 12.094], [4.08, 6.147, 9.887], [4.621, 7.228, 5.461], [2.564, 3.106, 9.767], [8.967, 0.831, 7.14], [3.922, 7.215, 12.261], [5.724, 8.199, 10.507], [3.067, 3.474, 11.253], [7.81, 8.662, 6.757], [7.625, 8.585, 8.39], [7.46, 10.012, 10.58], [3.086, 6.388, 11.149], [6.572, 9.172, 9.513], [8.011, 5.58, 8.184], [2.859, 3.557, 5.723], [8.404, 7.239, 6.229], [7.986, 6.556, 11.987], [5.014, 1.647, 7.198], [1.294, 0.209, 18.491], [10.022, 2.745, 12.145], [6.356, 9.006, 6.125], [0.539, 3.223, 7.92], [4.599, 8.04, 7.924], [6.02, 2.51, 11.25], [8.36, 8.086, 12.425], [9.399, 4.354, 10.151], [5.016, 5.669, 5.875], [3.93, 6.607, 8.35], [6.492, 0.316, 14.767], [1.23, 7.4, 9.16], [2.622, 4.961, 11.709], [9.648, 1.973, 6.191], [4.716, 5.544, 7.453], [0.824, 0.91, 10.622], [10.43, 6.488, 8.908], [6.643, 5.344, 5.791], [5.637, 10.237, 8.714], [2.336, 6.854, 8.108], [2.965, 3.714, 7.334], [6.07, 1.26, 8.345], [4.674, 3.418, 11.468], [5.455, 7.738, 12.057], [10.417, 3.417, 6.402], [4.815, 8.59, 6.395], [8.569, 9.573, 11.663], [9.85, 0.458, 8.434], [9.886, 9.402, 10.796], [0.518, 8.457, 17.083], [8.508, 10.424, 12.998], [1.779, 7.194, 10.677], [3.967, 4.629, 5.128], [7.546, 1.38, 7.698], [0.984, 8.976, 9.0], [5.571, 1.316, 13.876], [3.644, 0.997, 6.61], [3.87, 9.921, 6.18], [9.304, 4.615, 6.171], [2.22, 2.499, 12.204], [1.226, 3.705, 5.419], [9.074, 5.75, 9.368], [8.947, 3.836, 11.62], [8.76, 9.914, 6.352], [3.258, 1.998, 5.363], [0.165, 10.237, 9.65], [6.395, 6.355, 12.286], [6.024, 2.156, 9.68], [6.073, 2.775, 14.385], [7.413, 3.307, 11.598], [2.073, 2.758, 8.286], [8.859, 5.266, 12.559], [3.157, 9.127, 21.05], [9.383, 5.948, 15.086], [3.923, 0.045, 18.106], [1.404, 8.013, 21.336], [1.258, 2.627, 19.178], [6.912, 8.398, 17.302], [3.13, 3.953, 17.843], [4.009, 1.0, 14.092], [1.696, 7.813, 19.313], [5.047, 5.336, 19.095], [2.459, 9.321, 15.655], [7.564, 9.108, 14.286], [3.061, 1.886, 18.512], [2.976, 7.035, 17.125], [10.155, 0.1, 22.439], [8.404, 4.198, 22.865], [4.902, 4.197, 22.872], [7.677, 7.015, 14.708], [8.406, 1.392, 22.814], [1.407, 9.452, 22.862], [5.05, 8.081, 19.234], [9.247, 6.567, 16.99], [7.977, 5.136, 19.051], [10.154, 9.127, 21.049], [8.403, 9.449, 22.865], [4.904, 6.64, 22.815], [3.156, 5.347, 22.441], [10.152, 1.35, 20.854], [3.157, 0.096, 22.441], [1.402, 6.641, 22.808], [8.384, 2.607, 19.272], [1.4, 1.393, 22.811], [10.019, 1.403, 18.72], [3.082, 5.827, 18.749], [8.718, 9.92, 15.724], [6.655, 0.098, 22.441], [3.157, 3.878, 21.05], [8.403, 2.762, 21.339], [10.448, 7.566, 14.423], [6.651, 3.878, 21.051], [3.156, 1.35, 20.859], [4.905, 9.448, 22.868], [9.699, 6.021, 18.924], [6.649, 6.601, 20.859], [5.827, 8.771, 13.195], [6.652, 9.129, 21.049], [0.884, 5.44, 15.539], [10.154, 6.6, 20.854], [8.403, 8.013, 21.338], [6.653, 5.346, 22.443], [2.315, 0.636, 14.914], [6.758, 2.191, 17.207], [8.92, 8.758, 17.325], [6.392, 5.223, 17.069], [1.449, 7.476, 15.673], [1.407, 4.199, 22.864], [3.156, 6.601, 20.857], [4.908, 1.391, 22.817], [4.961, 2.463, 19.215], [8.406, 6.638, 22.809], [6.488, 6.779, 18.616], [6.574, 3.671, 18.539], [10.156, 3.876, 21.049], [4.904, 8.01, 21.34], [1.406, 2.762, 21.337], [10.156, 5.347, 22.438], [8.4, 4.17, 15.11], [2.362, 9.135, 18.029], [0.889, 0.835, 13.474], [4.904, 2.76, 21.341], [6.653, 1.352, 20.857], [6.219, 4.999, 14.918], [1.143, 3.76, 16.918], [6.185, 10.483, 18.68], [8.722, 10.372, 18.477], [8.266, 6.661, 10.419], [8.1, 1.904, 15.603], [9.948, 2.26, 16.898], [8.493, 7.721, 19.224], [2.347, 1.857, 16.449], [0.99, 5.281, 18.525]]}, "structure_after_r2SCAN": {"cell_angstrom": [10.5, 10.5, 28.0], "elements": "O Si O Si O O O Si O O Si Si O O Si Si O Si O Si O O O O O O Si O O Si Si O Si O O O O O O O O O Si O Si Si Si Si O O O O O O O O Si Si O O O O Si Si O O Si O O O O Si O O Hf O Hf O O O O O O O Hf Hf O Hf O O O O O O O O O O O Hf O Hf O O O Hf Hf O Hf O Hf O O O O Hf O O O O O Hf Hf Hf O Hf O Hf O O O O O Hf Hf O Hf Hf Hf O Hf O Hf O La Dy La O O Dy O O O O", "tags": "1001101011100111000101100011100111001000000110010111100010001011001111101211211111111112221221112222222121112221222121212221111122212112222111221111111111", "positions_angstrom": [[5.749, 1.196, 12.208], [8.084, 5.656, 6.556], [2.458, 1.23, 7.752], [0.766, 1.654, 12.088], [4.053, 6.104, 9.873], [4.621, 7.228, 5.461], [2.541, 3.098, 9.768], [8.967, 0.831, 7.14], [3.893, 7.193, 12.225], [5.696, 8.171, 10.453], [3.027, 3.448, 11.268], [7.81, 8.662, 6.757], [7.625, 8.585, 8.39], [7.444, 9.995, 10.588], [3.058, 6.356, 11.135], [6.566, 9.166, 9.512], [8.011, 5.58, 8.184], [2.859, 3.557, 5.723], [8.404, 7.239, 6.229], [7.952, 6.525, 12.002], [5.014, 1.647, 7.198], [1.012, 0.071, 18.503], [9.979, 2.713, 12.111], [6.356, 9.006, 6.125], [0.539, 3.223, 7.92], [4.599, 8.04, 7.924], [5.964, 2.472, 11.252], [8.319, 8.061, 12.417], [9.351, 4.329, 10.136], [5.016, 5.669, 5.875], [3.93, 6.607, 8.35], [6.371, 0.253, 14.712], [1.226, 7.4, 9.158], [2.589, 4.939, 11.72], [9.648, 1.973, 6.191], [4.716, 5.544, 7.453], [0.811, 0.896, 10.608], [10.43, 6.488, 8.908], [6.643, 5.344, 5.791], [5.637, 10.237, 8.714], [2.336, 6.854, 8.108], [2.965, 3.714, 7.334], [6.07, 1.26, 8.345], [4.632, 3.402, 11.461], [5.425, 7.703, 12.003], [10.417, 3.417, 6.402], [4.815, 8.59, 6.395], [8.55, 9.548, 11.677], [9.85, 0.458, 8.434], [9.863, 9.387, 10.795], [0.274, 8.341, 17.062], [8.46, 10.395, 13.01], [1.758, 7.176, 10.673], [3.967, 4.629, 5.128], [7.546, 1.38, 7.698], [0.984, 8.976, 9.0], [5.424, 1.236, 13.834], [3.644, 0.997, 6.61], [3.87, 9.921, 6.18], [9.304, 4.615, 6.171], [2.165, 2.48, 12.206], [1.226, 3.705, 5.419], [9.07, 5.748, 9.381], [8.892, 3.798, 11.606], [8.76, 9.914, 6.352], [3.258, 1.998, 5.363], [0.146, 10.223, 9.655], [6.349, 6.318, 12.203], [5.997, 2.16, 9.668], [5.886, 2.707, 14.332], [7.369, 3.241, 11.602], [2.073, 2.758, 8.286], [8.803, 5.213, 12.547], [2.84, 8.985, 21.056], [9.21, 5.837, 15.102], [3.648, -0.076, 18.104], [1.088, 7.871, 21.342], [0.948, 2.486, 19.182], [6.659, 8.261, 17.29], [2.826, 3.802, 17.887], [3.87, 0.884, 14.068], [1.385, 7.672, 19.318], [4.748, 5.207, 19.07], [2.268, 9.204, 15.651], [7.479, 9.05, 14.261], [2.768, 1.743, 18.537], [2.694, 6.899, 17.155], [9.838, -0.042, 22.444], [8.087, 4.055, 22.871], [4.586, 4.055, 22.878], [7.527, 6.925, 14.614], [8.09, 1.25, 22.82], [1.09, 9.309, 22.868], [4.742, 7.955, 19.228], [8.997, 6.439, 16.996], [7.669, 5.007, 19.046], [9.837, 8.985, 21.055], [8.087, 9.307, 22.87], [4.588, 6.498, 22.821], [2.839, 5.205, 22.447], [9.835, 1.208, 20.86], [2.84, -0.046, 22.447], [1.085, 6.499, 22.813], [8.066, 2.457, 19.273], [1.084, 1.251, 22.817], [9.727, 1.269, 18.738], [2.769, 5.687, 18.779], [8.53, 9.809, 15.76], [6.338, -0.044, 22.447], [2.84, 3.735, 21.056], [8.086, 2.62, 21.345], [10.269, 7.43, 14.388], [6.334, 3.736, 21.057], [2.84, 1.208, 20.865], [4.588, 9.306, 22.874], [9.4, 5.872, 18.94], [6.333, 6.459, 20.865], [5.77, 8.752, 13.123], [6.336, 8.987, 21.055], [0.674, 5.322, 15.57], [9.838, 6.458, 20.86], [8.087, 7.871, 21.344], [6.336, 5.204, 22.449], [2.183, 0.516, 14.915], [6.477, 2.087, 17.185], [8.66, 8.62, 17.353], [6.121, 5.106, 17.046], [1.247, 7.382, 15.673], [1.091, 4.057, 22.87], [2.839, 6.458, 20.863], [4.591, 1.249, 22.823], [4.671, 2.321, 19.215], [8.089, 6.496, 22.814], [6.186, 6.659, 18.614], [6.273, 3.541, 18.535], [9.839, 3.733, 21.055], [4.588, 7.868, 21.346], [1.09, 2.62, 21.343], [9.839, 5.205, 22.444], [8.214, 4.071, 15.086], [2.098, 9.002, 18.061], [0.809, 0.777, 13.439], [4.587, 2.618, 21.347], [6.336, 1.21, 20.863], [6.03, 4.948, 14.884], [0.872, 3.613, 16.935], [5.915, 10.386, 18.695], [8.442, 10.23, 18.492], [8.277, 6.654, 10.436], [7.87, 1.843, 15.625], [9.675, 2.138, 16.925], [8.204, 7.581, 19.225], [2.105, 1.73, 16.433], [0.69, 5.135, 18.546]]}, "notes_on_the_results": {"known_limit": "Where our DFT code holds a lanthanide's 4f shell in the core, it uses pslibrary's PAW files with an added f projector. That projector was set by agreement with VASP, so a repeat in VASP isn't wholly independent. "}, "run_times": ["melt and quench of 2 cells with the learned potential PET-MAD, 64 runs (154 atoms): 1,974 to 5,751 s each on 4 vCPUs (AMD EPYC, Intel Xeon).", "r²SCAN relaxation in our DFT code, 128 runs (154 atoms): 101 to 719 s each on 16 vCPUs (AMD EPYC, Intel Xeon).", "HSE06 single point in our DFT code, 4 runs (154 atoms): 476 to 935 s each on 16 vCPUs (AMD EPYC, Intel Xeon)."]}